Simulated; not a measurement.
{"formula": "KMo3O9", "space_group": "C2/m", "property": "the gap and the moments in a hybrid functional", "method": {"name": "a hybrid functional, starting from the crystal as relaxed in r²SCAN+U (U = 2.7 eV on Mo)", "program": "dft", "settings": {"hybrid": "B3LYP"}, "run_in": "B3LYP", "as_run": ["The DFT code calculated the crystal as relaxed in r²SCAN+U, with no atom moved and in its magnetic order, in B3LYP, which has 20% exact exchange at every range, with parameters fitted to molecules."], "in_general": "Bands and any moments are made self-consistent in the hybrid from the ground state's magnetic order, with atoms held and without spin–orbit coupling. The less a crystal screens, the more exact exchange it needs. In our tests against 125 nonmagnetic solids' measured gaps, HSE06 was mostly nearer where PBE0 gave under 5 eV, which averaged 0.5 too wide. PBE0 was nearer above. Beyond 6.5 eV both fell short. The DFT code gives the levels and the moments, and our own scripts find the band edges among them.", "caveats": ["Those differ slightly, which adds to the error of any difference between the runs, and can by itself fail a check."]}, "notes": ["The DFT code calculated the crystal as relaxed in r²SCAN+U, with no atom moved and in its magnetic order, in B3LYP, which has 20% exact exchange at every range, with parameters fitted to molecules."], "structure": {"cell": {"a": 14.634, "b": 7.666, "c": 6.409, "beta": 92.4}, "sites": [["K", "4i", 0.1909, 0, 0.8391], ["Mo", "4i", 0.3768, 0, 0.3616], ["Mo", "8j", 0.0604, 0.2399, 0.2665], ["O", "4g", 0, 0.2442, 0], ["O", "4i", 0.0374, 0, 0.2942], ["O", "4i", 0.2763, 0, 0.4856], ["O", "4i", 0.3481, 0, 0.102], ["O", "4i", 0.4609, 0, 0.6943], ["O", "8j", 0.0826, 0.2634, 0.5861], ["O", "8j", 0.1702, 0.2348, 0.1993]], "relaxed_in": "r²SCAN+U (U = 2.7 eV on Mo)", "starting_structure": "a measured one from the Crystallography Open Database"}, "values": {"band_gap_by_B3LYP_in_eV": 1.37}, "notes_on_the_results": {"notes": ["Band gap (B3LYP): 1.37 eV, direct, at the zone-boundary point k = (0.5, 0.5, 0). The conduction bands are as low at the zone-boundary point k = (0.5, 0.5, −0.5), to within 0.01 eV. The moments change markedly in B3LYP: one on Mo is 0.01 μB, against r²SCAN+U's 0.18 μB. r²SCAN+U's own gap is 0.84 eV, and its least direct gap is 0.86 eV. Here k is in the reciprocal axes of the conventional cell.", "Moments in B3LYP: Mo2 0.01 (0.18 before) μB, with a net moment of 0.00 μB per formula unit."]}, "run_times": {"this_calculation": ["B3LYP single point (26 atoms, 30 k-points, spin-polarised): 1.9 min on 16 vCPUs (Intel Xeon).", "B3LYP single point with band energies (26 atoms, 30 k-points, bands at 5 k-points, spin-polarised): 2.0 min on 16 vCPUs (AMD EPYC).", "PBEsol+U single point (26 atoms, 9 k-points, spin-polarised): 10 s on 4 vCPUs (AMD EPYC).", "B3LYP single point (26 atoms, 30 k-points, spin-polarised): 8.2 min on 16 vCPUs (AMD EPYC).", "Together these used 3.2 vCPU-hours."]}}